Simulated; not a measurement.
{"formula": "Ga8As7P", "space_group": "F-43m", "property": "a calculation that gave no result", "of": {"calculation": "a search for hops in a learned potential", "settings": {"ion": "P", "by": "vacancy"}}, "method": {"name": "a search for hops in a learned potential, for the crystal as relaxed in r²SCAN", "program": "UPET 0.3.1, and the DFT code"}, "notes": ["The remaining notes are on the crystal's structure and ground state.", "The gap in r²SCAN is typically 20 to 30% too narrow, by our tests."], "structure": {"cell": {"a": 11.278}, "sites": [["Ga", "16e", 0.1251, 0.1251, 0.1251], ["Ga", "16e", 0.6227, 0.6227, 0.6227], ["As", "4a", 0, 0, 0], ["As", "24g", -0.0001, 0.25, 0.25], ["P", "4b", 0.5, 0.5, 0.5]], "relaxed_in": "r²SCAN", "starting_structure": "an ordered model of a disordered alloy, made by putting other elements into a structure from the Materials Project or the Crystallography Open Database and relaxing it with the learned potential PET-OMat"}, "ground_state": {"method": "r²SCAN", "program": "dft", "energy_above_hull_meV_per_atom": 3, "magnetic_order": "none"}, "notes_on_the_results": {"notes": ["No barrier is given for P by vacancies, since the search in the learned potential failed to reach the saddle of a hop that may decide the barrier, and a second search, in PET-OMat, gave no sound path either. So DFT had no sound path to calculate. The search ran in the learned potential PET-MAD, in a supercell of 64 atoms that repeats every 11.3 Å, with the crystal's lattice held. The potential has no notion of charge. Halfway along, and roughly relaxed by the potential in the smaller cell, one hop whose saddle wasn't reached lies at 2.50 eV. The search broke down there, so that is no result. Its band had its highest image at 6.63 eV when given up, which is no result either. The search was then repeated with PET-OMat as the potential. Halfway along, and roughly relaxed by the potential in the smaller cell, one hop whose saddle wasn't reached lies at 2.09 eV (though its saddle is probably over 4.60). The search broke down there, so that is no result. Its band had its highest image at 4.60 eV when given up, which is no result either. Every barrier, place, length and energy here, but the perfect crystal's, comes from structures that the learned potential relaxed and DFT didn't. Fixed settings of the search for hops, unless a run says otherwise: BFGS relaxes the defect's forms to 0.015 eV/Å or for 150 steps, whichever comes first. A band starts with 5 to 9 images between its ends, and has springs of 1 eV/Å² and the improved tangent. FIRE moves it to 0.3 eV/Å or for 25 steps, and then, with its top image climbing and looser limits for the others, to 0.04 eV/Å or for 80 steps. A band that passes a resting place is split there. A top image that hasn't settled is then moved on its own, by BFGS. A hop is given up if its ends relax to other places, if over 0.12 eV/Å is left on its top image, or if an atom jumps over 2.2 Å between images. In a larger cell BFGS relaxes each form and saddle to 0.01 eV/Å or for 110 steps, with a saddle kept from moving along its band. Any band still running 120 minutes into the search is stopped, and so is any relaxation at 180 minutes. Within one search, any second potential only recalculates the energies, with no atom moved, and its figures aren't given here."]}, "run_times": {"this_calculation": ["The learned potential PET-MAD, relaxations and nudged elastic bands for a vacancy's hops (63 atoms, minima and saddles relaxed again with 255 atoms): 9.1 min on 16 vCPUs (AMD EPYC).", "The learned potential PET-OMat, relaxations and nudged elastic bands for a vacancy's hops (63 atoms, minima and saddles relaxed again with 255 atoms): 12 min on 16 vCPUs (AMD EPYC).", "Together these used 5.5 vCPU-hours."]}}